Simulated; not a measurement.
{"formula": "RhAg2Zn5", "space_group": "I4/mmm", "property": "Bader charges", "method": {"name": "r²SCAN, with Bader's analysis of the density", "program": "our DFT code", "known_error": "In our tests on over 100 crystals, our DFT code's and VASP's mean charges of an element differed by 0.01 e in the median, and by about 0.3 e at most, in perchlorates, where our DFT code's match a calculation with all the electrons."}, "notes": ["A Bader charge is not an oxidation state: in a salt it's usually smaller, and in an alloy it also counts how the atoms share the space.", "Our own script averages the atoms' charges, and gives any maximum of the density on a bond between two like atoms of a non-metal or metalloid to those atoms.", "Electrons between the atoms, as in an electride, count as an atom's unless the density has a maximum there."], "values": {"mean_charges_e": {"Rh": -0.72, "Ag": -0.23, "Zn": 0.24}, "mean_basin_volumes_Å3": {"Rh": 17.8, "Ag": 17.2, "Zn": 12.8}}, "structure": {"cell": {"a": 3.942, "c": 14.929}, "sites": [["Rh", "2a", 0, 0, 0], ["Ag", "4e", 0, 0, 0.2434], ["Zn", "2b", 0, 0, 0.5], ["Zn", "8g", 0, 0.5, 0.1177]], "relaxed_in": "r²SCAN", "starting_structure": "a calculated one from the Alexandria database"}, "ground_state": {"method": "r²SCAN", "program": "our DFT code", "energy_above_hull_meV_per_atom": 25, "magnetic_order": "none"}, "run_times": {"this_property": ["Our DFT code, r²SCAN single point with Bader charges (8 atoms, 800 k-points): 30 s on 4 vCPUs (AMD EPYC)."]}}